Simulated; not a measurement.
{"formula": "Zn3TeS2", "space_group": "Cc", "property": "Seebeck coefficient against doping and temperature", "of": {"carriers": "holes"}, "method": {"name": "Boltzmann equation at a constant relaxation time, on HSE06's bands with spin–orbit coupling, as our own script fitted them to its levels and r²SCAN's", "program": "The DFT code and BoltzTraP2 26.3.1", "known_error": "In our only tests with gaps over 1 eV in r²SCAN, on three oxides and TiCoSb, whose gaps reach 2.2 eV, it fell short of all 14 measured coefficients, typically by a third."}, "notes": ["BoltzTraP2 interpolated the bands from 233 k-points that symmetry leaves distinct, and misses further points near the edges by about 1 meV.", "Each mass is that of one parabolic band with as many holes and the same conductivity or Seebeck coefficient.", "The values without an axis are for grains of all orientations side by side. In so low a symmetry the axes are the conductivity's principal ones, which are found anew at each doping and temperature.", "While one sign of carrier conducts, the coefficient depends on how the relaxation time changes with energy, and not on its length. The second set of values has scattering in proportion to the density of states, which in doped crystals missed measurements by more, nearly always falling short, and sometimes had the wrong sign.", "Doping only moves the Fermi level in the static crystal's bands, which is crude at 10²¹ per cm³. Phonon drag and polarons are left out, and whether the crystal can be so doped or so heated isn't calculated.", "The remaining notes are on the crystal's structure and ground state.", "The gap in r²SCAN is typically 20 to 30% too narrow, by our tests."], "values": {"net_doping_per_cm3": [1e+18, 1e+19, 1e+20, 1e+21], "seebeck_coefficient_microvolt_per_K": {"300 K": [466, 275, 128, 45], "600 K": [599, 403, 222, 85], "900 K": [670, 473, 281, 117]}, "seebeck_coefficient_with_scattering_by_density_of_states_microvolt_per_K": {"300 K": [375, 188, 50, 11], "600 K": [495, 300, 126, 30], "900 K": [570, 373, 186, 54]}, "seebeck_coefficient_by_axis_microvolt_per_K": {"best conducting": {"300 K": [465, 274, 125, 40], "600 K": [592, 396, 215, 79], "900 K": [661, 463, 272, 109]}, "second": {"300 K": [472, 283, 145, 51], "600 K": [621, 425, 244, 92], "900 K": [690, 493, 300, 125]}, "third": {"300 K": [465, 275, 126, 61], "600 K": [604, 409, 230, 104], "900 K": [687, 490, 300, 142]}}, "conductivity_over_relaxation_time_1e18_per_ohm_m_s": {"300 K": [0.044, 0.43, 3.5, 24], "600 K": [0.033, 0.33, 3.0, 22], "900 K": [0.027, 0.27, 2.6, 20]}, "conductivity_over_relaxation_time_by_axis_1e18_per_ohm_m_s": {"best conducting": {"300 K": [0.097, 0.94, 7.6, 46], "600 K": [0.07, 0.69, 6.3, 43], "900 K": [0.055, 0.54, 5.2, 38]}, "second": {"300 K": [0.022, 0.21, 1.8, 17], "600 K": [0.019, 0.18, 1.8, 16], "900 K": [0.017, 0.17, 1.6, 14]}, "third": {"300 K": [0.015, 0.14, 1.2, 8.8], "600 K": [0.011, 0.11, 1.0, 8.3], "900 K": [0.0094, 0.094, 0.91, 7.9]}}, "fermi_level_below_the_valence_band_top_eV": {"300 K": [-0.07, -0.01, 0.08, 0.25], "600 K": [-0.22, -0.1, 0.03, 0.24], "900 K": [-0.4, -0.22, -0.03, 0.21]}, "conductivity_mass_in_electron_masses": {"300 K": [0.63, 0.66, 0.79, 1.2], "600 K": [0.85, 0.86, 0.93, 1.3], "900 K": [1.0, 1.1, 1.1, 1.4]}, "seebeck_mass_in_electron_masses": {"300 K": [0.81, 0.84, 1.1, 1.5], "600 K": [1.1, 1.1, 1.3, 1.5], "900 K": [1.3, 1.3, 1.4, 1.5]}, "highest_power_factor_over_relaxation_time_1e10_W_per_m_K2_s": {"300 K": 7.0, "600 K": 19, "900 K": 30}, "doping_at_that_power_factor_per_cm3": {"300 K": 4e+20, "600 K": 4e+20, "900 K": 5e+20}, "seebeck_coefficient_at_that_power_factor_microvolt_per_K": {"300 K": 81, "600 K": 133, "900 K": 157}, "with_a_coefficient_of_at_least_100_microvolt_per_K": {"highest_power_factor_over_relaxation_time_1e10_W_per_m_K2_s": {"300 K": 6.5}, "doping_at_that_power_factor_per_cm3": {"300 K": 2e+20}, "seebeck_coefficient_at_that_power_factor_microvolt_per_K": {"300 K": 101}}, "gap_of_these_bands_eV": 2.47}, "structure": {"cell": {"a": 6.892, "b": 11.947, "c": 6.883, "beta": 109.35}, "sites": [["Zn", "4a", 0, 0.0813, 0], ["Zn", "4a", 0.0364, 0.2355, 0.5024], ["Zn", "4a", 0.0448, 0.3992, 0.0326], ["Te", "4a", 0.4021, 0.0859, 0.1348], ["S", "4a", 0.4005, 0.2568, 0.6369], ["S", "4a", 0.4021, 0.4171, 0.1359]], "relaxed_in": "r²SCAN", "starting_structure": "a calculated one from the Alexandria database"}, "ground_state": {"method": "r²SCAN", "program": "dft", "energy_above_hull_meV_per_atom": 42, "magnetic_order": "none"}, "notes_on_the_results": {"notes": ["The bands are r²SCAN's, corrected by a fit to HSE06's own levels at 39 k-points. Near the edges the fit misses a point that is left out of it by about 2 meV, on average.", "The bands have a gap of 2.47 eV, against a gap of 1.95 eV in r²SCAN with spin–orbit coupling.", "Within 0.3 eV of their top, the valence bands have maxima at Γ (one valley) and at Γ (one valley, 0.20 eV lower).", "The highest power factor is sought among the dopings of 10¹⁷ to 10²¹ per cm³ that give the coefficient the carriers' own sign, and leave the Fermi level within 0.5 eV of the gap. At 300 K its coefficient is under 100 μV/K in size, so the carriers' own conduction of heat would leave a poor thermoelectric."]}, "run_times": {"this_property": ["r²SCAN+SOC single point with band energies, 5 runs (12 atoms, 36 k-points): from 15 s (bands at 7 k-points) to 58 s (bands at 108 k-points) on 16 vCPUs (AMD EPYC), summing to 2.8 min.", "Gaussian-process model of a hybrid's correction to the bands, 3 runs: 1 to 2 s each on 4 vCPUs (Intel Xeon), summing to 5 s.", "HSE06+SOC single point with band energies, 2 runs (12 atoms, 20 k-points, light settings): 2.9 min (bands at 12 k-points) and 4.0 min (bands at 18 k-points) on 16 vCPUs (AMD EPYC).", "BoltzTraP2, band interpolation and Boltzmann transport (12 atoms, 12 bands, 233 irreducible k-points): 5 s on 4 vCPUs (Intel Xeon).", "BoltzTraP2, band interpolation and search for valleys (12 atoms, 12 bands, 233 irreducible k-points): 3 s on 4 vCPUs (Intel Xeon).", "Together these used 2.6 vCPU-hours."]}}